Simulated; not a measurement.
{"film": "amorphous SiBCN with 8% H", "guest": "Mg", "method": "Plane-wave PAW DFT in our DFT code, at Γ, in fixed periodic cells with one added atom of the guest. Many starts were proposed by a learned potential, and r²SCAN found every structure here, with a cutoff of 330 eV, coarse grids and a held total spin. Energies are single points at those structures, with a free spin and the program's search for lower electronic states, in r²SCAN, r²SCAN+rVV10 and PBEsol at 570 eV, and in HSE06 and DD-PBE0 at 510 eV. (The cutoffs are smooth, and the program's warnings quote their upper ends, 10% higher.) Another method may prefer another site, spin or path than r²SCAN's. DD-PBE0 is PBE0 with 1/ε∞ of exact exchange, here 0.27. A full shell with a wide gap was tested for a magnetic state only in r²SCAN. There is no spin–orbit coupling, and no thermal or zero-point term. A cell's highest filled and lowest empty Kohn–Sham levels are given where they lie at the guest, shifted for its images, which can put them outside the gap.", "cells": "The film is modelled by 5 periodic cells, with no surface, which were chosen from 12 for a low energy and a wide gap. Each was built from chosen groups, with no dangling bond, by Wooten, Winer and Weaire's bond switching on our own rough springs, at a chosen 2.3 g/cm³, so its chemistry is assumed, and a deposited film has more defects. The learned potential PET-MAD-S 1.6 then relaxed each, with or without a brief anneal, and kept whichever of 20 or more local disturbances lowered it, and r²SCAN+rVV10 relaxed it to zero stress. This record uses 3 of them. Once relaxed, the first has a threefold Si, a twofold B and two threefold C, and the second a twofold N.", "check_against_measurements": "We found no measured energy of solution or charge level to check these against. Ten ions' bonds in silica, two silicate glasses and As₂Se₃ were a mean of 3.7% from those in X-ray absorption, and mostly too long, which missed our mark of 3%. The measured ions have compensating charges nearby, which these lack, and six are in a glass of another composition.", "known_errors": "Cells scatter by a median 0.14 eV, and in 10 trials another seed's first search moved the stablest energy by a mean of 0.15 eV (each about 6% of a typical one), and at worst by 0.65 eV. In cells four times as large, 9 energies at charge +1 moved by a mean of 0.02 eV (about 1%), 16 at +2 by 0.10 eV (2%), and 10 at higher charges by 0.25 eV (5%), and at worst by 0.53 eV. About a tenth of charged sites have a potential that is centred away from the guest, and can be further off. VASP's r²SCAN, at the same structures, differed from 21 energies of solution by a mean of 0.04 eV (1.5%). A search twice as hard found a site over 0.1 eV lower for 16 of 81 charges, and ended that much higher for 3. Real films have rarer and deeper sites, and other defects, than a few small cells do, and their density may differ.", "film_alone": {"atoms_in_a_cell": {"Si": 28, "B": 24, "N": 54, "C": 8, "H": 10}, "density_g_per_cm3": 2.4, "r²SCAN_permittivity_at_Γ_as_a_median_of_three_cells": {"static": 6.78, "optical": 3.76}, "gap_at_Γ_eV": {"r²SCAN": 2.57, "r²SCAN+rVV10": 2.55, "PBEsol": 2.1, "HSE06": 3.32, "DD-PBE0": 4.23}, "flaws_summed_over_these_cells": {"Si with 3 bonds": 1, "Si with 5 bonds": 1, "B with 2 bonds": 1, "N with 4 bonds": 4, "C with 3 bonds": 2, "N with 2 bonds": 1, "B with 4 bonds": 2}}, "definitions": "An energy of solution is that of moving one atom from its own crystal (hcp Mg, relaxed in each semilocal method on a dense mesh), or from the vacuum, to the lowest site found in a cell. Any electrons go to or from the middle of that method's gap. A real contact sets another Fermi level, and each eV higher adds the charge × 1 eV, so a negative energy needn't mean that the metal dissolves. A charge is the whole cell's, and needn't be the guest's oxidation state. Its images are corrected by Kumagai and Oba's scheme. Charges from 0 to +2 were tried. A learned potential relaxed over 100 starts in a cell, in its voids and its bonds, and at each charge r²SCAN relaxed the lowest few and some others. The guest replaces no atom, so a slow reaction with the film could end lower. A charge has values only if r²SCAN leaves no loose electron, hole or spin in the film in at least half of the cells, though the film's own bonds may take up or give a pair of electrons. A level under 0 or over the gap lies in a band. Two of the film's atoms count as bonded up to 0.33 Å over their covalent radii's sum, unless both are Si, Ge, B or P and they share two or more N, O or C neighbours. A bond is listed as broken or made only if their distance also changes by over 0.5 Å, and a metal's contacts with metals, Si or Ge aren't listed.", "stablest_charge_at_mid-gap": {"r²SCAN": "0", "r²SCAN+rVV10": "0", "PBEsol": "0", "HSE06": "0", "DD-PBE0": "0"}, "its_mean_energy_of_solution_eV": {"from_its_crystal": {"r²SCAN": -3.15, "r²SCAN+rVV10": -3.24, "PBEsol": -2.9}, "from_the_free_atom": {"r²SCAN": -4.86, "r²SCAN+rVV10": -5.06, "PBEsol": -4.62, "HSE06": -4.48, "DD-PBE0": -4.49}}, "mean_charge_levels_over_the_valence_edge_eV": {"r²SCAN": {"+2/0": 0.08}, "r²SCAN+rVV10": {"+2/0": 0.08}, "PBEsol": {"+2/0": 0.09}, "HSE06": {"+2/0": 0.71}, "DD-PBE0": {"+2/0": 1.19}}, "methods_agree_on": {"the_stablest_charge": true, "the_sign_from_its_crystal": true, "the_sign_from_the_free_atom": true}, "by_charge": {"0": {"mean_from_its_crystal_eV": {"r²SCAN": -3.15, "r²SCAN+rVV10": -3.24, "PBEsol": -2.9}, "mean_from_the_free_atom_eV": {"r²SCAN": -4.86, "r²SCAN+rVV10": -5.06, "PBEsol": -4.62, "HSE06": -4.48, "DD-PBE0": -4.49}, "r²SCAN_lowest_sites": {"cell 1": {"from_its_crystal_eV": -2.59, "film's_bonds_changed": {"broken": {"Si–N": 4, "B–C": 1}, "made": {"Si–C": 1, "Si–N": 2, "B–N": 1}}, "neighbours_Å": "N 2.03, N 2.04, N 2.08, N 2.27, N 2.50, Si 2.86", "guest's_Bader_charge_e": 1.71, "cell's_moment_μB": 0, "atoms_within_3.6_Å_of_the_guest_xyz": "N 0.50 -1.58 1.18; N 0.04 0.95 -1.81; N 0.84 1.51 1.15; N -1.89 1.18 0.44; H 1.03 0.99 2.01; N 2.03 -0.72 -1.26; H 1.49 -1.52 -1.58; Si -0.79 2.28 1.23; Si -0.95 -0.12 -2.53; Si 1.70 0.75 -2.11; Si -1.94 -1.84 -1.04; B -0.42 -2.55 1.48; Si 2.37 2.13 0.49; Si 2.02 -1.76 1.88; N -1.12 -3.12 0.23; N 2.40 2.07 -1.21; N -0.39 0.20 3.55; H -0.72 -0.75 3.44"}, "cell 2": {"from_its_crystal_eV": -3.26, "film's_bonds_changed": {"broken": {"Si–N": 2, "B–N": 1}, "made": {"Si–N": 1}}, "neighbours_Å": "N 1.99, N 2.05, H 2.26, N 2.30, N 2.31", "guest's_Bader_charge_e": 1.73, "cell's_moment_μB": 0, "atoms_within_3.6_Å_of_the_guest_xyz": "N -0.10 -1.63 1.15; N 1.25 1.62 0.07; H -0.56 2.17 -0.35; N -1.40 1.67 -0.72; N 1.65 -0.65 -1.48; Si 2.28 1.03 -1.16; B 0.79 -2.63 0.69; H 1.34 -0.75 -2.44; B 1.80 2.26 1.20; N 2.27 -2.34 0.65; Si -1.17 -2.13 2.36; B -1.50 1.04 2.92; Si -2.75 2.03 0.36; N -2.46 1.55 1.95; Si 2.69 -2.04 -0.97"}, "cell 3": {"from_its_crystal_eV": -3.6, "film's_bonds_changed": {"broken": {"Si–N": 3, "B–C": 2}, "made": {"Si–N": 2, "Si–B": 1, "B–N": 2, "B–C": 1}}, "neighbours_Å": "N 2.12, N 2.12, C 2.33, N 2.46, B 2.50", "guest's_Bader_charge_e": 1.72, "cell's_moment_μB": 0, "atoms_within_3.6_Å_of_the_guest_xyz": "N -0.43 0.20 -2.06; N 0.95 -1.68 -0.88; C 1.89 0.73 1.14; N 0.05 2.43 0.41; B 1.50 1.98 0.30; B 0.15 -1.32 -2.16; N -2.30 1.00 1.17; N -1.09 -2.37 1.05; Si -0.96 2.14 1.76; Si 0.42 -3.01 0.16; Si 1.23 0.19 2.78; N -2.24 1.85 -1.12; Si -2.13 0.56 -2.30; Si -0.98 3.04 -0.88; N -0.14 1.33 3.09; B 0.21 0.78 -3.27; Si 2.71 -1.62 -1.21; N 0.38 -1.31 3.13; B -3.00 1.75 0.12; Si -1.21 -1.74 2.76; B 1.30 2.49 -2.22; B 3.17 1.25 -1.14"}}}, "+2": {"mean_from_its_crystal_eV": {"r²SCAN": -0.74, "r²SCAN+rVV10": -0.85, "PBEsol": -0.97}, "mean_from_the_free_atom_eV": {"r²SCAN": -2.45, "r²SCAN+rVV10": -2.67, "PBEsol": -2.69, "HSE06": -2.58, "DD-PBE0": -2.64}, "r²SCAN_lowest_sites": {"cell 1": {"from_its_crystal_eV": -0.81, "charge_correction_in_that_eV": 0.55, "film's_bonds_changed": {"broken": {"Si–C": 1, "Si–N": 2}, "made": {"Si–C": 2, "Si–N": 2, "B–N": 1}}, "neighbours_Å": "N 2.00, N 2.07, N 2.09, N 2.45", "guest's_Bader_charge_e": 1.73, "cell's_moment_μB": 0, "atoms_within_3.6_Å_of_the_guest_xyz": "N 0.12 0.23 -1.98; N 1.42 -0.04 1.51; N -0.52 1.82 0.87; B -1.27 -0.11 -2.05; N -2.13 0.61 -1.05; Si 1.69 -1.68 1.24; N 2.28 -1.56 -0.36; N 0.16 -2.43 1.38; Si -1.94 2.13 -0.20; B 1.09 0.80 2.59; H -0.21 -2.06 2.28; Si 0.86 2.89 1.06; H -3.07 0.24 -0.94; B 2.77 0.86 1.49; Si 1.50 0.34 -2.94; N 3.25 1.05 0.10; B 2.68 1.95 -0.83; B -1.00 2.55 2.11; N -1.91 -1.24 -2.73; N 1.90 2.03 2.25"}, "cell 2": {"from_its_crystal_eV": -0.71, "charge_correction_in_that_eV": 0.96, "film's_bonds_changed": {"broken": {"B–N": 1}, "made": {"B–N": 2}}, "neighbours_Å": "N 2.17, N 2.19, N 2.21, N 2.26, B 2.66", "guest's_Bader_charge_e": 1.74, "cell's_moment_μB": 0, "atoms_within_3.6_Å_of_the_guest_xyz": "N -0.63 2.03 0.42; N 1.99 -0.33 0.85; N 0.23 1.38 -1.71; N -2.03 -0.04 -0.99; B 0.34 2.42 -0.66; B -0.72 -0.43 2.53; N -0.48 -1.80 -1.99; N 0.29 0.59 2.68; N -1.60 -2.17 0.61; Si -1.91 -1.76 -1.01; Si -1.44 1.09 -2.19; B 2.20 -1.74 0.66; H -2.84 0.32 -0.51; B 1.81 0.61 2.22; H 0.88 1.40 -2.48; N -0.24 -1.78 2.50; Si -0.47 2.08 2.24; N -2.21 -0.23 2.17; N 1.96 1.92 1.46; Si 2.99 1.10 0.43; H 0.07 -2.66 -1.98; B -2.63 -1.41 1.46; B -0.89 -2.84 1.72; Si -2.10 2.83 -0.11"}, "cell 3": {"from_its_crystal_eV": -0.7, "charge_correction_in_that_eV": 1.02, "film's_bonds_changed": "none", "neighbours_Å": "N 2.03, N 2.07, N 2.07, N 2.27", "guest's_Bader_charge_e": 1.73, "cell's_moment_μB": 0, "atoms_within_3.6_Å_of_the_guest_xyz": "N -0.35 1.98 -0.22; N -0.02 -1.89 0.83; N -0.13 -1.16 -1.71; N -2.24 0.32 0.02; B -1.70 1.46 -0.92; H 0.26 2.29 -0.98; Si -0.68 -2.52 -0.72; B -2.24 0.45 1.52; B 1.37 -2.43 0.64; C 2.19 -1.76 -0.71; B 1.19 -1.79 -1.98; N -1.47 0.79 -2.41; B -0.88 -0.44 -2.77; N -2.03 -0.75 2.33; Si -1.09 -2.20 2.15; B 3.24 -0.53 -0.58; Si 0.04 3.24 1.02; H 1.20 1.87 2.61; N 1.39 2.64 1.97"}}}}, "charges_with_no_value": {"+1": "In r²SCAN a hole lies in the film, or in a new bond between its anions, in most or all of the cells."}, "doubts": ["Some of these results are doubtful; see the notes after them."], "notes_on_the_results": {"doubts": ["No lower charge than the stablest was tried.", "At charge 0 in cell 1, the guest binds to or undoes a flaw of the cell's own (N with 4 bonds, Si with 3 bonds, Si with 5 bonds), which may hold some of the charge, and may be rarer in a real film.", "At charge 0 in cell 2, the guest binds to or undoes a flaw of the cell's own (N with 4 bonds), which may hold some of the charge, and may be rarer in a real film.", "At charge 0 in cell 3, the guest binds to or undoes a flaw of the cell's own (N with 4 bonds), which may hold some of the charge, and may be rarer in a real film.", "At charge 0, the cells' sites rank quite differently in PBEsol than in r²SCAN, so the mean there is probably too high, and its levels unsure.", "At charge +2 in cell 1, the guest binds to or undoes a flaw of the cell's own (C with 3 bonds, Si with 3 bonds), which may hold some of the charge, and may be rarer in a real film.", "At charge +2 in cell 2, the guest binds to or undoes a flaw of the cell's own (N with 2 bonds), which may hold some of the charge, and may be rarer in a real film.", "At charge +2 in cell 2, the film ends 1.26 eV lower in r²SCAN once the guest is taken out again, and that gain isn't counted."]}, "run_times": ["the guest's starting places, by geometry alone, 3 runs: 13 s each on 4 vCPUs (AMD EPYC).", "relaxations with a learned potential, and not DFT, 18 runs (125 atoms): 6 to 31 s each on one shared H100.", "relaxations at each charge, in r²SCAN at the searches' cutoff, in our DFT code, 3 runs (125 atoms): 685 to 951 s each on 8 vCPUs (AMD EPYC, Intel Xeon).", "single points in r²SCAN, then r²SCAN+rVV10, then PBEsol, with the search for lower states, in our DFT code, 9 runs (124 to 125 atoms): 41 to 208 s each on 8 vCPUs (AMD EPYC, Intel Xeon).", "single points in HSE06, then DD-PBE0, with the search for lower states, in our DFT code, 3 runs (124 atoms): 13 to 15 s each on one H200.", "relaxations at each charge, in r²SCAN at the searches' cutoff, in our DFT code, 2 runs (125 atoms): 136 to 158 s each on 4 vCPUs (Intel Xeon).", "relaxations of the film with the guest taken out, in r²SCAN at the searches' cutoff, in our DFT code, 3 runs (124 atoms): 216 to 579 s each on 4 vCPUs (Intel Xeon).", "single points in r²SCAN, with the search for lower states, in our DFT code, 3 runs (124 atoms): 158 to 491 s each on 8 vCPUs (Intel Xeon).", "single points in HSE06, then DD-PBE0, with the search for lower states, in our DFT code, 6 runs (125 atoms): 15 to 26 s each on one H100.", "the free atom in r²SCAN, in our DFT code (1 atoms): 39 s on 8 vCPUs (AMD EPYC).", "the free atom in r²SCAN+rVV10, in our DFT code (1 atoms): 51 s on 8 vCPUs (AMD EPYC).", "the free atom in PBEsol, in our DFT code (1 atoms): 7 s on 8 vCPUs (AMD EPYC).", "the free atom in HSE06, in our DFT code (1 atoms): 27 s on 8 vCPUs (AMD EPYC).", "the free atom in DD-PBE0, in our DFT code (1 atoms): 29 s on 8 vCPUs (AMD EPYC).", "the guest's own crystal, relaxed in r²SCAN, in our DFT code (2 atoms): 18 s on 8 vCPUs (AMD EPYC).", "the guest's own crystal, relaxed in r²SCAN+rVV10, in our DFT code (2 atoms): 13 s on 8 vCPUs (AMD EPYC).", "the guest's own crystal, relaxed in PBEsol, in our DFT code (2 atoms): 9 s on 8 vCPUs (AMD EPYC)."]}